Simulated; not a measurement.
{"formula": "CoIr3", "space_group": "Imm2", "property": "relaxed structure and formation energy", "method": {"name": "r²SCAN", "program": "dft", "known_error": "On magnetic metals in our tests, it missed measured formation enthalpies by 0.08 eV per atom and volumes by 2% on average. Its competing phases and elements may have used any of our builds. Put on one zero, their energies agreed within 0.13 meV per atom in nine of ten, but about one magnetic run in fifty ended in another state."}, "notes": ["A learned potential took the relaxation's first steps, and DFT finished it. No distortion of lower symmetry was looked for, except any that an order of spins or orbitals brings, so the crystal may be unstable against one.", "The values with spin–orbit coupling rest on a further run, with no atom moved and the spins started along c. All the others leave it out.", "The hull is built from a list of measured and predicted phases of these elements, in the same method. Most of those were relaxed by a learned potential and then loosely by DFT, which in a few left the potential's cell as it was.", "In our tests the cohesive energies of 22 transition metals missed by 0.4 eV per atom on average, and a compound carries its elements' errors in proportion.", "The states at the Fermi level are averaged over about 0.1 eV.", "A label such as Ir1 counts that element's sites, in the structure's order.", "The formation energy is relative to ferromagnetic fcc Co (lower in r²SCAN than its usual form) and fcc Ir.", "r²SCAN puts the magnetic metals Cr, Fe and Co too low in energy beside many of their compounds, so one that has been made can seem unstable, most of all where that element is among its competing phases. In our tests, the formation energies of CoSb, Co₂P, Zr₂Co, HfCo₂, FeGe, FeSi and Cr₃Si lay about 0.1 to 0.2 eV per atom above measured ones, but those of Pt's alloys with Cr or Fe (CrPt₃, FePt, FePt₃ and Fe₃Pt) lay about as far below.", "r²SCAN can give a metal moments that are too large, or that the real one lacks, and can choose the wrong order."], "values": {"formation_energy_eV_per_atom": 0.002, "energy_above_hull_meV_per_atom": 2, "cohesive_energy_eV_per_atom": 6.52, "band_gap_eV": 0.0, "states_at_fermi_level_per_eV_per_atom": 0.71, "unenhanced_sommerfeld_coefficient_mJ_per_K2_per_mol_of_atoms": 1.68, "density_g_per_cm3": 19.39, "volume_Å3_per_atom": 13.61, "magnetic_order": "ferromagnetic", "kind_of_order_is_decided_in_this_method": true, "net_moment_μB_per_formula_unit": 3.08, "formation_energy_with_spin_orbit_eV_per_atom": 0.001, "band_gap_with_spin_orbit_eV": 0.0, "states_at_fermi_level_with_spin_orbit_per_eV_per_atom": 0.75, "dimensions_of_bonding": 3, "is_polar": true, "nearest_neighbours_Å": {"Co–Ir": 2.64, "Ir–Ir": 2.64}, "neighbours": {"Co": "10 Ir at 2.64 to 2.71 Å and 2 Co at 2.70 Å [anticuboctahedron]", "Ir1": "8 Ir (2 at 2.64, 4 at 2.67 and 2 at 2.70 Å) and 4 Co (2 at 2.70 and 2 at 2.71 Å) [anticuboctahedron]", "Ir2": "9 Ir (1 at 2.64, 2 at 2.67 and 6 at 2.70 Å) and 3 Co (1 at 2.64 and 2 at 2.66 Å) [anticuboctahedron]"}, "lowest_mixture_of_other_formulas": [{"formula": "Ir", "share_of_atoms": 0.75}, {"formula": "Co", "share_of_atoms": 0.25}], "energy_above_that_mixture_meV_per_atom": 2}, "structure": {"cell": {"a": 2.702, "b": 8.599, "c": 4.685}, "sites": [["Co", "2a", 0, 0, 0], ["Ir", "2b", 0, 0.5, -0.0012], ["Ir", "4d", 0, 0.25, 0.6723]], "relaxed_in": "r²SCAN", "before_relaxation": {"source": "a calculated one from the Alexandria database", "space_group": "Imm2", "cell": {"a": 2.728, "b": 8.657, "c": 4.703}, "sites": [["Co", "2a", 0, 0, 0], ["Ir", "2b", 0, 0.5, 0.0024], ["Ir", "4d", 0, 0.2509, 0.6692]]}}, "notes_on_the_results": {"notes": ["Another structure of this formula, one built by analogy with a form of NiIr₃, in space group I4/mmm, lies 1 meV per atom above the crystal, which counts as a tie, and has nearly the same volume."]}, "run_times": {"relaxation_and_ground_state": ["The learned potential PET-OMat, first guess at the structure, which DFT may not use (4 atoms): 8 s on 4 vCPUs (AMD EPYC).", "r²SCAN single point, 7 runs: from 8 s (4 atoms, 960 k-points, light settings) to 20 s (8 atoms, 480 k-points, spin-polarised, light settings) on 4 vCPUs (AMD EPYC), summing to 1.7 min.", "r²SCAN single point, 9 runs (spin-polarised): from 15 s (8 atoms, 480 k-points, light settings) to 55 s (16 atoms, 441 k-points) on 16 vCPUs (AMD EPYC), summing to 4.5 min.", "r²SCAN relaxation, 5 runs (spin-polarised, 5 steps): from 15 s (4 atoms, 768 k-points) to 69 s (16 atoms, 225 k-points) on 16 vCPUs (AMD EPYC), summing to 3.0 min.", "r²SCAN single point with band energies (4 atoms, 3,840 k-points, bands at 596 k-points, spin-polarised): 34 s on 16 vCPUs (AMD EPYC).", "r²SCAN single point with density of states (4 atoms, 3,087 k-points, spin-polarised): 32 s on 16 vCPUs (AMD EPYC).", "r²SCAN+SOC single point with density of states (4 atoms, 3,087 k-points): 61 s on 16 vCPUs (AMD EPYC).", "Together these used 2.7 vCPU-hours."]}}